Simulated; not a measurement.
{"formula": "LiIrB", "space_group": "Fddd", "property": "Bader charges", "method": {"name": "r²SCAN, with Bader's analysis of the density", "program": "our DFT code", "known_error": "In our tests on over 100 crystals, our DFT code's and VASP's mean charges of an element differed by 0.01 e in the median, and by about 0.3 e at most, in perchlorates, where our DFT code's match a calculation with all the electrons."}, "notes": ["A Bader charge is not an oxidation state: in a salt it's usually smaller, and in an alloy it also counts how the atoms share the space.", "Our own script averages the atoms' charges, and gives any maximum of the density on a bond between two like atoms of a non-metal or metalloid to those atoms.", "Electrons between the atoms, as in an electride, count as an atom's unless the density has a maximum there.", "The values leave out spin–orbit coupling."], "values": {"mean_charges_e": {"Li": 0.87, "Ir": -0.91, "B": 0.05}, "mean_basin_volumes_Å3": {"Li": 3.5, "Ir": 23.8, "B": 9.4}}, "structure": {"origin_choice": 2, "cell": {"a": 6.131, "b": 9.184, "c": 10.444}, "sites": [["Li", "16c", 0, 0, 0], ["Ir", "16g", 0.125, 0.125, 0.4919], ["B", "16f", 0.125, 0.4487, 0.125]], "relaxed_in": "r²SCAN", "starting_structure": "a measured one from the Crystallography Open Database"}, "ground_state": {"method": "r²SCAN", "program": "our DFT code", "energy_above_hull_meV_per_atom": 0, "magnetic_order": "none"}, "run_times": {"this_property": ["Our DFT code, r²SCAN single point with Bader charges (12 atoms, 576 k-points): 34 s on 4 vCPUs (AMD EPYC)."]}}